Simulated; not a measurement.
{"formula": "PdAlCrO6", "space_group": "P4_2nm", "property": "band gap and magnetic moments under pressure", "method": {"name": "r²SCAN, from cells of slightly less and more volume with the shape and atoms relaxed, at 0 K", "program": "dft", "known_error": "In our tests of r²SCAN on nine mostly stiff crystals without moments, the gap's dE/d ln V was on average 1.0 eV from the measured one and its dE/dP 7 meV per GPa, though a soft crystal's error per GPa can be many times that, and those tests say nothing of a magnet's slopes."}, "notes": ["The remaining notes are on the crystal's structure and ground state.", "r²SCAN can choose the wrong magnetic order, or give one to a crystal that really has none."], "caution": "Some of these results are doubtful; see the notes after them.", "values": {"gap_slope_with_pressure_meV_per_GPa": 1.1, "gap_slope_with_log_volume_eV": -0.25, "least_direct_gap_slope_with_log_volume_eV": -0.25, "log_moment_slope_with_log_volume": 1.58, "hydrostatic_bulk_modulus_GPa": 238}, "structure": {"cell": {"a": 4.425, "c": 8.781}, "sites": [["Pd", "2a", 0, 0, 0], ["Al", "2a", 0, 0, 0.3319], ["Cr", "2a", 0, 0, 0.6645], ["O", "4c", 0.1863, 0.1863, 0.5001], ["O", "4c", 0.2014, 0.2014, 0.1737], ["O", "4c", 0.1974, 0.1974, 0.8233]], "relaxed_in": "r²SCAN", "starting_structure": "a calculated one from the Alexandria database"}, "ground_state": {"method": "r²SCAN", "program": "dft", "energy_above_hull_meV_per_atom": 51, "band_gap_eV": 0.11, "magnetic_order": "antiferromagnetic"}, "notes_on_the_results": {"notes": ["With 1% less and more volume (steps of 0.01 in ln V), and the shape and atoms relaxed, in the same magnetic order, the pressure changes by +2.44 and −2.33 GPa, which is a bulk modulus of 238 GPa. Each 1% of volume changes a by 0.38% and c by 0.24%.", "The r²SCAN gap changes by +3 meV when squeezed and by −2 meV when stretched, so dE/d ln V is −0.25 eV and dE/dP is 1.1 meV per GPa.", "The gap stays direct, so the least direct gap has nearly the same slope.", "The integral of the spin density's size, which is 0.21 μB per atom, changes by −1.56% when squeezed and by +1.61% when stretched, so d ln m/d ln V is 1.58.", "A slope of under 1 eV in the volume is within the method's error, so even its sign is unsure.", "The remaining notes are on the crystal's structure and ground state.", "Without a U, the gap in r²SCAN of a compound with moments on an open d shell can be several times too narrow."]}, "run_times": {"this_property": ["r²SCAN relaxation in a fixed cell, 5 runs (18 atoms, 216 k-points, spin-polarised): from 25 s (1 step) to 56 s (5 steps) on 16 vCPUs (AMD EPYC), summing to 3.5 min.", "r²SCAN single point with band energies, 3 runs (18 atoms, 216 k-points, bands at 145 k-points, spin-polarised): 33 to 40 s each on 16 vCPUs (AMD EPYC), summing to 1.9 min.", "Together these used 86 vCPU-minutes."]}}